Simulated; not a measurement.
{"formula": "FeGe", "space_group": "P6/mmm", "property": "lattice thermal conductivity", "of": {"temperature_K": 600}, "method": {"name": "the phonons' Boltzmann equation with three-phonon, four-phonon and isotope scattering but none by electrons or spins, and wave-like tunnelling between branches, on forces from r²SCAN", "program": "The DFT code, phono3py 4.13 and FourPhonon 1.3, with our own scripts for the force constants", "known_error": "In our test on six metals, against the lattice's part in published calculations that have the electrons' scattering, three came within 15% and three were about 2 to 4 times too high, and four carbides and nitrides that we checked for their high values were 4 to 9 times too high."}, "notes": ["The conductivity is a mean over directions, for the perfect lattice as it is at 0 K, whether or not that survives to this temperature.", "The force constants were fitted to the forces in 48 randomly displaced supercells, without the long-range forces of Born charges, which need a gap.", "The forces are those of the antiferromagnetic state that was calculated, at 0 K. Heat that the spins carry is left out, and so is their scattering of phonons. That scattering would lower the lattice's part, above all where the spins are disordered.", "In r²SCAN the crystal has no gap, or one of under 0.1 eV. Heat that electrons carry, which is most of a good metal's, is left out, and so is their scattering of phonons. In our test, InAs, InSb and black phosphorus, whose calculated gaps are under 0.1 eV, came within 13% of their measured conductivities. Cu, TiC and θ-TaN came within 15% of the lattice's part in published calculations that have that scattering, but W was 4 times as high. Al was about 2 to 3.5 times as high as published even without it. TiN, HfN, TaC and NbC, which were checked for their high values, were 4 to 9 times as high as published lattice parts.", "The strongest bonds set the cubic forces' share, which says little of a loosely held atom.", "The carriers' medians are weighted by the heat that each mode carries, and that of the free path needn't be the product of the other two. These medians follow whichever modes still carry the heat, so more scattering can raise them.", "Branches are counted from the lowest at each wavevector.", "The phonons' mesh has 1,815 wavevectors, and a listed mode's share of the heat is that of all its equivalent wavevectors together. The modes nearest Γ also stand for the longer waves that the mesh misses, so their shares, and those of the lowest frequencies, depend on the mesh.", "Tunnelling between branches is in the conductivity, and is left out of the shares of the heat and of the medians.", "The grains' walls are taken to scatter every phonon. The values by axis within one grain have the bulk crystal's tunnelling.", "An element's sites are numbered in the order in which the structure lists them.", "The heat capacity and the diffusivity too are the vibrations' alone.", "The supercells' electrons are smeared by 0.2 eV, which weakens any anomaly that comes from the Fermi surface.", "Wavevectors q are in the reciprocal axes of the conventional cell.", "The remaining notes are on the crystal's structure and ground state.", "r²SCAN puts the magnetic metals Cr, Fe and Co too low in energy beside many of their compounds, so one that has been made can seem unstable, most of all where that element is among its competing phases.", "r²SCAN can give a metal moments that are too large, or that the real one lacks, and can choose the wrong order."], "caution": "The crystal's structure or ground state is in some doubt; see the notes after the results.", "structure": {"cell": {"a": 4.986, "c": 4.087}, "sites": [["Fe", "3f", 0.5, 0, 0], ["Ge", "1a", 0, 0, 0], ["Ge", "2d", "1/3", "2/3", 0.5]], "relaxed_in": "r²SCAN", "starting_structure": "a calculated one from the Materials Project"}, "values": {"conductivity_W_per_m_K": 4.2, "conductivity_by_axis_W_per_m_K": {"a": 4.0, "b": 4.0, "c": 4.5}, "isotopically_pure_conductivity_W_per_m_K": 4.3, "conductivity_in_100_nm_grains_W_per_m_K": 3.5, "conductivity_by_axis_within_one_100_nm_grain_W_per_m_K": {"a": 3.3, "b": 3.3, "c": 3.9}, "frequency_below_which_heat_is_carried_in_100_nm_grains_cm-1": {"50%": 118, "90%": 233}, "percent_of_heat_by_the_lowest_three_branches_in_100_nm_grains": 50, "lattice_thermal_diffusivity_mm2_per_s": 1.5, "isochoric_heat_capacity_MJ_per_m3_K": 2.77, "heat_carriers": {"median_free_path_nm": 6.8, "median_speed_km_per_s": 2.7, "median_lifetime_ps": 2.6, "percent_of_heat_capacity_that_carries_half_the_heat": 3.3}, "frequency_below_which_heat_is_carried_cm-1": {"50%": 94, "90%": 224}, "percent_of_heat_by_frequency_cm-1": {"0 to 25": 7, "25 to 50": 21, "50 to 75": 12, "75 to 100": 12, "100 to 125": 6, "125 to 150": 9, "150 to 175": 11, "175 to 200": 5, "200 to 225": 6, "225 to 250": 5, "over 250": 5}, "percent_of_heat_by_branch": {"1": 17, "2": 18, "3": 21, "4": 2, "5": 3, "6": 3, "7 to 18": 35}, "modes_that_carry_the_most_heat": [{"branch": 3, "at": "q = (1/11, 0, 0)", "equivalent_wavevectors": 6, "frequency_cm-1": 39, "speed_km_per_s": 5.4, "lifetime_ps": 16, "percent_of_heat": 3.7}, {"branch": 3, "at": "q = (1/11, 0, 1/15)", "equivalent_wavevectors": 12, "frequency_cm-1": 46, "speed_km_per_s": 5.1, "lifetime_ps": 11, "percent_of_heat": 3.6}, {"branch": 1, "at": "q = (1/11, 0, 0)", "equivalent_wavevectors": 6, "frequency_cm-1": 19, "speed_km_per_s": 2.7, "lifetime_ps": 54, "percent_of_heat": 3.2}, {"branch": 2, "at": "q = (1/11, 0, 1/15)", "equivalent_wavevectors": 12, "frequency_cm-1": 31, "speed_km_per_s": 3.4, "lifetime_ps": 17, "percent_of_heat": 2.5}, {"branch": 1, "at": "q = (1/11, 0, 1/15)", "equivalent_wavevectors": 12, "frequency_cm-1": 27, "speed_km_per_s": 3.0, "lifetime_ps": 21, "percent_of_heat": 2.3}, {"branch": 2, "at": "q = (1/11, 0, 0)", "equivalent_wavevectors": 6, "frequency_cm-1": 23, "speed_km_per_s": 3.1, "lifetime_ps": 27, "percent_of_heat": 2.1}, {"branch": 3, "at": "q = (0, 0, 1/15)", "equivalent_wavevectors": 2, "frequency_cm-1": 32, "speed_km_per_s": 5.8, "lifetime_ps": 23, "percent_of_heat": 1.6}, {"branch": 3, "at": "q = (1/11, 1/11, 1/15)", "equivalent_wavevectors": 12, "frequency_cm-1": 69, "speed_km_per_s": 4.8, "lifetime_ps": 5.2, "percent_of_heat": 1.2}], "heat_capacity_weighted_anharmonic_linewidth_percent_of_frequency": 2.8, "cubic_forces_at_classical_thermal_displacements_percent_of_harmonic": 23, "four_phonon_percent_of_heat_carrying_phonons_scattering": 14, "tunnelling_percent_of_conductivity": 7}, "ground_state": {"method": "r²SCAN", "program": "dft", "energy_above_hull_meV_per_atom": 58, "magnetic_order": "antiferromagnetic", "kind_of_order_is_decided_in_this_method": false}, "notes_on_the_results": {"notes": ["The conductivity would be 19% higher without four-phonon scattering, and 2% lower in the relaxation-time approximation.", "Our own correction for the longest sound waves, which phono3py's mesh samples poorly, gives 8% of the conductivity.", "Tunnelling isn't calculated again for the mean values without four-phonon scattering, with one isotope of each element and in grains, but is held at 0.30 W/(m K).", "By the fitted force constants, the lowest optical mode at Γ is 130 cm⁻¹, moving the atoms mostly along c, with 89% of its kinetic energy on Ge (81% on Ge1) and 11% on Fe; and the lowest mode of the waves that double the cell, at L, is 71 cm⁻¹, with 94% of its kinetic energy on Ge (62% on Ge1 and 32% on Ge2).", "A separate calculation of its harmonic spectrum, by frozen waves, found no imaginary mode at its own wavevectors.", "The remaining notes are on the crystal's structure and ground state.", "The magnetic order is undecided, since the lowest states are too close to rank with confidence."]}, "run_times": {"this_property": ["Drawing of randomly displaced supercells: 2 s on 4 vCPUs (AMD EPYC).", "r²SCAN single point, 52 runs (spin-polarised): from 42 s (36 atoms, 3×3×3 k-mesh) to 4.4 min (60 atoms, 48 k-points) on 16 vCPUs (AMD EPYC), summing to 84 min.", "phono3py and FourPhonon, phonon Boltzmann transport with three-phonon scattering and randomly sampled four-phonon processes, after a fit of force constants to given forces (6 atoms, 1,815 three-phonon q-points): 2.5 min on 16 vCPUs (AMD EPYC).", "Together these used 23 vCPU-hours."]}}